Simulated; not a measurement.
{"material": "ZrO2 with Mg on 3.12% of the cation sites, compensating vacancies on 1.56% of the O sites and uncompensated vacancies on 1.56% of the O sites, stress-free", "series": ["ZrO2 with 1 Mg on cation sites, 1 anion vacancy and n uncompensated anion vacancies, in a cell of 32 formula units, stress-free: the number n changes", "Fluorite oxides with 1 Mg on cation sites, 1 anion vacancy and 1 uncompensated anion vacancy, in a cell of 32 formula units, stress-free: the host changes", "ZrO2 with 1 X on cation sites, 1 anion vacancy and 1 uncompensated anion vacancy, in a cell of 32 formula units, stress-free: the element X changes"], "method": "Plane-wave PAW DFT in our DFT code, with static nuclei, in a neutral periodic cell of 32 formula units, Zr31MgO62. Structures were searched with the learned potential PET-MAD, which also proposed the steps, and relaxed on r²SCAN+rVV10's forces at the k-point (¼, ¼, ¼). Values in r²SCAN, PBEsol and LDA are each relaxed again in that functional, on its own lattice, and HSE06's are single points on the r²SCAN+rVV10 structures. Energies, gaps and charges are taken on four k-points that include Γ, after a search for lower electronic states, which also tries spin in the main method, and in the others if the gap is narrow. A gap is between the last filled and the first empty level there, a defect's included. The smooth cutoff is centred at 570 eV, or 510 eV in HSE06. The cell's edges are free and its angles held, but for the monoclinic phase's own. The polar phase's long axis is a, its polar and spacer layers alternate along b, and its polar axis is c. Space groups are those of the pure oxides. Each phase was tested for a plateau by relaxing its atoms further, towards 0.001 eV/Å, and then its cell if they moved, and any fall of over 0.5 meV per formula unit was kept. The cations are in one fixed quasi-random arrangement. Coordinations are Hoppe's effective ones, with their weighted bond lengths. PET-MAD tried each compensating vacancy or guest anion on each site in turn, separately in each stress-free phase. Uncompensated vacancies were put in one at a time, and r²SCAN+rVV10 tried each on every distinct site of each stress-free phase. The search for the tetragonal phase leans against forms in which Hf and Zr lose their eighth bond, and of two searches for a sevenfold phase, one that keeps it whole is preferred to one that half collapses. Two cells' levels are lined up by the mean electrostatic potential at their O atoms. There is no vibrational, surface or interface energy.", "known_errors": ["The checks against measurements give mean differences, for r²SCAN+rVV10 unless another method is named. Our marks were set beforehand. A value's is in brackets, and changes between compositions or stresses have to be within 50% of their size, with 80% going the right way.", "The polar phase's lattice constants, against measured ones of HfO2 with Ce, Y or Zr and of ZrO2: 0.6% off on 16 values (mark 1%). This met our marks.", "The HSE06 gap, against a film of Hf0.5Zr0.5O2: 6% too high on 1 value (mark 10%). This met our marks.", "The tetragonal phase's energy over the monoclinic's at 0 K, against the heats of that change in hot HfO2 and ZrO2: 28% too high on 2 values (mark 30%); the change is 98% off. This missed our marks.", "Whether the dopants with which one lab found a high remanent polarisation (Y, La, Sr, Ba, Nd, Sm and Er) favour polar over monoclinic HfO2, at 6.25%, more than those with a low one (Al, Ga, In, Mg, Co and Ni): 42 of 42 pairs go the right way. This met our marks. The order within either group wasn't tested.", "Which way HfO2's phases move with more Y, Sr, Ba, Mg or Ce, against experiment: 5 of 6 go the right way. This met our marks. The wrong one is Mg's.", "Other dopants weren't checked, nor the effects of vacancies or strain.", "VASP's r²SCAN+rVV10 differs by 6% on 23 energies (of 36 meV per formula unit on average).", "In undoped crystals, on 33 energies (of 47 meV per formula unit on average), the differences from the RPA are 6% for r²SCAN+rVV10, 33% for r²SCAN, 13% for PBEsol, 35% for LDA and 50% for HSE06.", "A doped cell's stress-free phases are searched twice, the second time harder. So a lower form may remain.", "Another quasi-random arrangement of the dopants changed 84 energies between phases by 24% on average, and 28 meV per formula unit at most."], "energy_over_the_polar_phase_meV_per_formula_unit": {"monoclinic (P2₁/c)": {"r²SCAN+rVV10": -27.2, "r²SCAN": -43.1, "PBEsol": -44.3, "LDA": -31.0, "HSE06": -55.5, "methods_agree_on_the_sign": "yes"}, "antipolar orthorhombic (Pbca)": {"r²SCAN+rVV10": -9.6, "r²SCAN": -5.9, "PBEsol": -7.8, "LDA": -9.5, "HSE06": -2.9, "methods_agree_on_the_sign": "yes"}, "tetragonal (P4₂/nmc)": {"r²SCAN+rVV10": 11.8, "r²SCAN": 16.5, "PBEsol": 11.5, "LDA": -4.7, "HSE06": 17.4, "methods_agree_on_the_sign": "no"}}, "lowest_of_these": {"r²SCAN+rVV10": "monoclinic", "r²SCAN": "monoclinic", "PBEsol": "monoclinic", "LDA": "monoclinic", "HSE06": "monoclinic"}, "changes": {"from": "ZrO2 with Mg on 3.12% of the cation sites and compensating vacancies on 1.56% of the O sites, stress-free", "the monoclinic (P2₁/c) phase's energy over the polar phase's, in meV per formula unit": {"r²SCAN+rVV10": 6.6, "r²SCAN": 6.3, "PBEsol": 6.9, "LDA": 7.1, "HSE06": 7.0, "methods_agree_on_the_sign": "yes"}, "the antipolar orthorhombic (Pbca) phase's energy over the polar phase's, in meV per formula unit": {"r²SCAN+rVV10": 0.9, "r²SCAN": 1.0, "PBEsol": 0.4, "LDA": 0.4, "HSE06": 1.6, "methods_agree_on_the_sign": "too close to tell"}, "the tetragonal (P4₂/nmc) phase's energy over the polar phase's, in meV per formula unit": {"r²SCAN+rVV10": -3.7, "r²SCAN": -4.2, "PBEsol": -3.6, "LDA": -2.5, "HSE06": -4.2, "methods_agree_on_the_sign": "yes"}, "the polar phase's gap, in eV": {"r²SCAN+rVV10": -2.27, "r²SCAN": -2.31, "PBEsol": -2.13, "LDA": -2.16, "HSE06": -2.74, "methods_agree_on_the_sign": "yes"}, "the polar phase's last filled and first empty levels, in eV": {"HSE06": [2.69, -0.06]}}, "phases": {"polar orthorhombic (Pca2₁)": {"search": "The last vacancy had 63 distinct sites, and r²SCAN+rVV10 refined 6.", "r²SCAN+rVV10": {"a_b_c_A": [5.256, 5.056, 5.087], "volume_per_cation_site_A3": 33.8, "by_element": {"Mg": {"coordination": 5.6, "bond_A": 2.108, "bader_charge_e": 1.77}, "Zr": {"coordination": 6.6, "bond_A": 2.142, "bader_charge_e": 2.65}, "O": {"coordination": 3.4, "bond_A": 2.14, "bader_charge_e": -1.35}}, "mean_anion_shifts_from_fluorite_A": {"tetragonal_along_a": 0.35, "polar_along_c": 0.275, "antipolar_along_c": 0.274}, "rms_shift_from_the_pure_phase_A": 0.09}, "r²SCAN": {"a_b_c_A": [5.271, 5.067, 5.101]}, "PBEsol": {"a_b_c_A": [5.242, 5.045, 5.075]}, "LDA": {"a_b_c_A": [5.198, 5.011, 5.035]}, "gap_eV": {"r²SCAN+rVV10": 1.73, "r²SCAN": 1.76, "PBEsol": 1.46, "LDA": 1.4, "HSE06": 2.4}, "lowest_sites_found": [{"what": "anion vacancy", "bonded_sites": ["Zr", "Zr", "Zr", "Zr"], "nearest_dopant_A": 5.6, "nearest_vacancy_A": 4.2}, {"what": "anion vacancy", "bonded_sites": ["Mg", "Zr", "Zr"], "nearest_dopant_A": 2.0, "nearest_vacancy_A": 4.2}]}, "monoclinic (P2₁/c)": {"search": "The last vacancy had 63 distinct sites, and r²SCAN+rVV10 refined 6.", "r²SCAN+rVV10": {"a_b_c_A": [5.292, 5.135, 5.215], "angles_deg": [90.0, 90.0, 99.2], "volume_per_cation_site_A3": 34.98, "by_element": {"Mg": {"coordination": 5.7, "bond_A": 2.113, "bader_charge_e": 1.77}, "Zr": {"coordination": 6.5, "bond_A": 2.136, "bader_charge_e": 2.64}, "O": {"coordination": 3.4, "bond_A": 2.137, "bader_charge_e": -1.35}}}, "r²SCAN": {"a_b_c_A": [5.327, 5.157, 5.211], "angles_deg": [90.0, 90.0, 99.4]}, "PBEsol": {"a_b_c_A": [5.292, 5.131, 5.198], "angles_deg": [90.0, 90.0, 99.6]}, "LDA": {"a_b_c_A": [5.238, 5.089, 5.168], "angles_deg": [90.0, 90.0, 99.5]}, "gap_eV": {"r²SCAN+rVV10": 1.8, "r²SCAN": 1.79, "PBEsol": 1.49, "LDA": 1.44, "HSE06": 2.44}, "last_filled_and_first_empty_levels'_shifts_from_the_polar_phase_eV": {"HSE06": [-0.13, -0.08]}, "lowest_sites_found": [{"what": "anion vacancy", "bonded_sites": ["Zr", "Zr", "Zr", "Zr"], "nearest_dopant_A": 6.0, "nearest_vacancy_A": 4.1}, {"what": "anion vacancy", "bonded_sites": ["Mg", "Zr", "Zr"], "nearest_dopant_A": 2.0, "nearest_vacancy_A": 4.1}]}, "antipolar orthorhombic (Pbca)": {"search": "The last vacancy had 63 distinct sites, and r²SCAN+rVV10 refined 6.", "r²SCAN+rVV10": {"a_b_c_A": [5.247, 5.029, 5.086], "volume_per_cation_site_A3": 33.55, "by_element": {"Mg": {"coordination": 5.9, "bond_A": 2.129, "bader_charge_e": 1.77}, "Zr": {"coordination": 6.6, "bond_A": 2.144, "bader_charge_e": 2.65}, "O": {"coordination": 3.4, "bond_A": 2.143, "bader_charge_e": -1.35}}}, "r²SCAN": {"a_b_c_A": [5.256, 5.042, 5.101]}, "PBEsol": {"a_b_c_A": [5.235, 5.019, 5.074]}, "LDA": {"a_b_c_A": [5.197, 4.982, 5.033]}, "gap_eV": {"r²SCAN+rVV10": 1.74, "r²SCAN": 1.77, "PBEsol": 1.46, "LDA": 1.41, "HSE06": 2.36}, "last_filled_and_first_empty_levels'_shifts_from_the_polar_phase_eV": {"HSE06": [-0.08, -0.12]}, "lowest_sites_found": [{"what": "anion vacancy", "bonded_sites": ["Zr", "Zr", "Zr", "Zr"], "nearest_dopant_A": 5.7, "nearest_vacancy_A": 4.3}, {"what": "anion vacancy", "bonded_sites": ["Mg", "Zr", "Zr"], "nearest_dopant_A": 2.0, "nearest_vacancy_A": 4.3}]}, "tetragonal (P4₂/nmc)": {"search": "The last vacancy had 39 distinct sites, and r²SCAN+rVV10 refined 6.", "r²SCAN+rVV10": {"a_b_c_A": [5.183, 5.077, 5.077], "volume_per_cation_site_A3": 33.39, "by_element": {"Mg": {"coordination": 5.2, "bond_A": 2.101, "bader_charge_e": 1.77}, "Zr": {"coordination": 6.6, "bond_A": 2.153, "bader_charge_e": 2.65}, "O": {"coordination": 3.4, "bond_A": 2.152, "bader_charge_e": -1.36}}, "rms_shift_from_the_pure_phase_A": 0.12, "share_of_Hf_and_Zr_with_eight_bonds_of_those_that_vacancies_allow": 0.99}, "r²SCAN": {"a_b_c_A": [5.206, 5.088, 5.088]}, "PBEsol": {"a_b_c_A": [5.162, 5.065, 5.065]}, "LDA": {"a_b_c_A": [5.098, 5.026, 5.026]}, "gap_eV": {"r²SCAN+rVV10": 1.36, "r²SCAN": 1.39, "PBEsol": 1.05, "LDA": 0.96, "HSE06": 2.0}, "last_filled_and_first_empty_levels'_shifts_from_the_polar_phase_eV": {"HSE06": [0.59, 0.2]}, "lowest_sites_found": [{"what": "anion vacancy", "bonded_sites": ["Zr", "Zr", "Zr", "Zr"], "nearest_dopant_A": 5.5, "nearest_vacancy_A": 3.6}, {"what": "anion vacancy", "bonded_sites": ["Mg", "Zr", "Zr", "Zr"], "nearest_dopant_A": 2.1, "nearest_vacancy_A": 3.6}]}, "non-polar orthorhombic (Pbcn)": {"not_found": "The Pbcn phase wasn't found with fewer vacancies, so there was no cell to put these in."}}, "r²SCAN+rVV10_structure_of_the_polar_phase": {"cell_A": [[10.513, 0.0, 0.0], [0.0, 10.111, 0.0], [0.0, 0.0, 10.174]], "fractional_positions": {"Mg": "0.0294 0.0288 0.0139", "Zr": "0.0161 0.0084 0.4978; 0.9856 0.2390 0.2465; 0.9863 0.2384 0.7508; 0.0140 0.5113 0.0013; 0.0163 0.5044 0.4962; 0.9866 0.7443 0.2510; 0.9886 0.7341 0.7356; 0.2324 0.0097 0.2486; 0.2285 0.0078 0.7547; 0.2651 0.2408 0.9974; 0.2656 0.2396 0.4999; 0.2348 0.5093 0.2485; 0.2345 0.5064 0.7511; 0.2611 0.7482 0.9974; 0.2662 0.7425 0.4998; 0.5175 0.0092 0.9962; 0.5165 0.0099 0.4997; 0.4847 0.2420 0.2491; 0.4847 0.2401 0.7477; 0.5109 0.5046 0.0022; 0.5165 0.5080 0.4999; 0.4820 0.7429 0.2515; 0.4823 0.7423 0.7499; 0.7391 0.0116 0.2453; 0.7377 0.0089 0.7485; 0.7695 0.2374 0.9974; 0.7665 0.2415 0.4995; 0.7374 0.5043 0.2505; 0.7350 0.5076 0.7553; 0.7440 0.7350 0.0175; 0.7643 0.7415 0.4992", "O": "0.1379 0.1506 0.1292; 0.1166 0.1451 0.3768; 0.1338 0.1409 0.6252; 0.1223 0.1535 0.8746; 0.0645 0.4138 0.1806; 0.1846 0.4087 0.4278; 0.0675 0.4081 0.6780; 0.1841 0.4146 0.9338; 0.1333 0.6468 0.1240; 0.1173 0.6439 0.3750; 0.1341 0.6419 0.6231; 0.1094 0.6448 0.8731; 0.0666 0.9110 0.1878; 0.1854 0.9106 0.4313; 0.0648 0.9072 0.6767; 0.1622 0.9039 0.9255; 0.3869 0.1058 0.1241; 0.3673 0.1070 0.3740; 0.3840 0.1056 0.6243; 0.3672 0.1033 0.8745; 0.3200 0.3440 0.1783; 0.4346 0.3395 0.4315; 0.3169 0.3398 0.6804; 0.4343 0.3374 0.9278; 0.3880 0.6104 0.1257; 0.3658 0.6056 0.3760; 0.3845 0.6057 0.6257; 0.3604 0.6088 0.8760; 0.3178 0.8439 0.1767; 0.4339 0.8412 0.4295; 0.3151 0.8398 0.6808; 0.4283 0.8451 0.9261; 0.6336 0.1428 0.1239; 0.6178 0.1429 0.3727; 0.6340 0.1443 0.6237; 0.6176 0.1437 0.8737; 0.5671 0.4143 0.1827; 0.6831 0.4094 0.4334; 0.5674 0.4117 0.6834; 0.6852 0.4120 0.9328; 0.6165 0.6433 0.3704; 0.6356 0.6442 0.6286; 0.6073 0.6443 0.8856; 0.5776 0.8949 0.1643; 0.6839 0.9080 0.4248; 0.5678 0.9086 0.6776; 0.6911 0.9079 0.9259; 0.8844 0.1067 0.1230; 0.8675 0.1046 0.3736; 0.8847 0.1069 0.6226; 0.8678 0.1062 0.8720; 0.8171 0.3374 0.1788; 0.9330 0.3390 0.4278; 0.8155 0.3415 0.6804; 0.9304 0.3491 0.9245; 0.8766 0.6061 0.1249; 0.8662 0.6059 0.3766; 0.8846 0.6011 0.6252; 0.8635 0.6382 0.8786; 0.8203 0.8400 0.1757; 0.9341 0.8376 0.4329; 0.8212 0.8405 0.6806"}}, "run_times": ["one phase's search with PET-MAD, and its r²SCAN+rVV10 relaxations in our DFT code, 5 runs (95 atoms): 528 to 656 s each on 4 vCPUs (AMD EPYC).", "one phase's search with PET-MAD, and its r²SCAN+rVV10 relaxations in our DFT code, 5 runs (95 atoms): 597 to 1,174 s each on 8 vCPUs (AMD EPYC).", "r²SCAN+rVV10 single points in our DFT code with a vacancy on each distinct site, and relaxations with steps from PET-MAD, 4 runs (94 atoms): 1,758 to 2,388 s each on 8 vCPUs (AMD EPYC 9755, Intel Xeon).", "tighter r²SCAN+rVV10 relaxations of the phases in our DFT code, 4 runs (94 atoms): 45 to 77 s each on 8 vCPUs (AMD EPYC 9755).", "r²SCAN+rVV10 single points in our DFT code, with a search for lower electronic states and Bader charges (94 atoms): 2,533 s on 8 vCPUs (AMD EPYC 9755).", "the phases, bands and saddle relaxed again in r²SCAN, in our DFT code, with steps from PET-MAD (94 atoms): 3,422 s on 8 vCPUs (AMD EPYC 9755).", "tighter r²SCAN relaxations of the phases in our DFT code (94 atoms): 220 s on 8 vCPUs (AMD EPYC 9755).", "r²SCAN single points in our DFT code, with a search for lower electronic states (94 atoms): 585 s on 8 vCPUs (AMD EPYC 9755).", "the phases, bands and saddle relaxed again in PBEsol, in our DFT code, with steps from PET-MAD (94 atoms): 1,830 s on 8 vCPUs (AMD EPYC 9755).", "tighter PBEsol relaxations of the phases in our DFT code (94 atoms): 125 s on 8 vCPUs (AMD EPYC 9755).", "PBEsol single points in our DFT code, with a search for lower electronic states (94 atoms): 138 s on 8 vCPUs (AMD EPYC 9755).", "the phases, bands and saddle relaxed again in LDA, in our DFT code, with steps from PET-MAD (94 atoms): 2,752 s on 8 vCPUs (AMD EPYC 9755).", "tighter LDA relaxations of the phases in our DFT code (94 atoms): 180 s on 8 vCPUs (AMD EPYC 9755).", "LDA single points in our DFT code, with a search for lower electronic states (94 atoms): 134 s on 8 vCPUs (AMD EPYC 9755).", "HSE06 single points in our DFT code, with a search for lower electronic states (94 atoms): 112 s on one H100."]}